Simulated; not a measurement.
{"material": "amorphous MgAl₂O₄", "defect": "interstitial H", "method": "These results are calculated by density functional theory, in the hybrid HSE06 unless a key names another functional. The film is modelled by 6 periodic cells, with no surface, which were chosen from 8 for a low energy and a wide gap. First the learned potential PET-MAD-S 1.6 quenched them from the melt at about 60 K/ps, with springs to keep hot anions from pairing. r²SCAN then aged each by keeping whichever of over 100 local disturbances lowered it, and r²SCAN+rVV10 relaxed it to zero stress. Plain r²SCAN then relaxed its atoms once more. Each site is a random hollow of a cell. The film only relaxes about the defect, and isn't melted or annealed with it, so an impurity that was there during growth may be bonded otherwise. The search can move the defect by a bond or more, and to another place at each charge. Our plane-wave PAW DFT code relaxed each charge at fixed volume and spin, first in r²SCAN (500 eV) from distorted starts and from the neighbouring charges' structures, and then in HSE06 (450 eV) from the best of those, at the k-point (¼, ¼, ¼), with Γ too for the band edges. Spin–orbit coupling and zero-point motion are left out. Charged cells have Kumagai and Oba's correction, and vertical levels that of Gake et al., both in our own code, with the film's dielectric constants from perturbation theory in r²SCAN, at Γ in one to three of its cells.", "known_error": "In our tests, mostly on vacancies, H and main-group guests in oxides and nitrides, a site's thermodynamic level in HSE06 moved by 0.05 eV in VASP at the same structures (root mean square), by 0.2 in a cell four times as large, and by 0.2 with 60% more starts, which moved a mean of six sites by 0.1. Most hardly moved, and a few by 1 eV or more. Those starts moved HSE06's vertical levels by 0.4 eV, and formation energies in both HSE06 and r²SCAN by 0.2, apart from two sites in Si₃N₄. Where we compared them, HSE06's gaps of such cells lay from about 1.5 eV under measured ones (SiO₂ and AlN) to about 1 over (Nb₂O₅), so whether a level near an edge is in a real film's gap isn't settled.", "check_against_measurements": "In HSE06, eleven vertical levels in amorphous oxides were 0.9 eV from measured absorption, photoemission and detrapping energies (root mean square), which misses our bar of 0.6, though an absorption also has the attraction that these leave out. The error in a change was 1.2 eV, against 2.1 for predicting none. HSE06's thermodynamic levels in two silicate glasses failed against redox potentials in melts: under 80% of pairs were in order, and changes were worse than predicting none. A melt compensates each charge and these cells don't, and the errors follow the defect's charge, by about 1 eV for each unit.", "definitions": "A level is the Fermi level at which two relaxed charges are equal in energy, whatever barrier lies between them. A vertical level keeps the atoms of its first charge, and has no attraction between electron and hole. Each method's edges are its own highest filled and lowest empty levels of the same cell with nothing added. They can be tail states, and they and the film's own traps can lie on the miscoordinated atoms that a fast quench leaves. U is the level at which a charge gains an electron less that at which it loses one. It is given only at sites where every carrier is on or beside the defect, so its mean needn't be the difference of the mean levels. A carrier counts as spread if under about half of it lies in a sphere of 15 atoms' volume. So small a cell can't hold a shallow, hydrogen-like state. A state with no unpaired electron is spin-restricted. Each method has its own state of each charge, which is the lowest that it found, except that one with a spread carrier has to be 0.7 eV lower to count, and one with a carrier trapped elsewhere 0.5 eV. Charges that weren't tried can be lower, as the film itself can trap further carriers. A bond is any contact within 0.45 Å of the covalent radii's sum that no third atom bridges at over 80°. Formation energies have the Fermi level at the method's own valence edge, and exchange atoms with H₂ molecules. They leave out what the glass itself gained, where undoing the defect shows a gain.", "charges_tried": ["+1", "0", "−1"], "sites": 6, "levels": [{"charges": "+1/0", "above_valence_edge_in_hse06_ev": {"mean": 5.13, "standard_deviation": 0.35, "sites": 6}, "below_conduction_edge_in_hse06_ev": {"mean": 0.04, "standard_deviation": 0.28, "sites": 6}, "above_valence_edge_by_site_in_hse06_ev": [5.77, 4.97, 5.02, 4.99, 5.26, 4.78], "above_valence_edge_where_all_carriers_are_on_or_beside_the_defect_in_hse06_ev": {"mean": 5.21, "standard_deviation": 0.42, "sites": 4}, "above_valence_edge_in_r2scan_ev": {"mean": 4.2, "standard_deviation": 0.32, "sites": 6}, "notes_on_hse06": ["At 2 of the 6 sites it lies above the conduction edge, so charge 0 is at best metastable.", "At 2 of the 6 sites a carrier lies mainly on the film's atoms beyond the defect's first neighbours at charge 0, in a trap that the film has anyway or that the defect made."]}, {"charges": "0/−1", "above_valence_edge_in_hse06_ev": {"mean": 2.47, "standard_deviation": 0.75, "sites": 6}, "below_conduction_edge_in_hse06_ev": {"mean": 2.7, "standard_deviation": 0.66, "sites": 6}, "above_valence_edge_by_site_in_hse06_ev": [2.3, 3.83, 2.38, 2.5, 2.33, 1.52], "above_valence_edge_where_all_carriers_are_on_or_beside_the_defect_in_hse06_ev": {"mean": 2.13, "standard_deviation": 0.41, "sites": 4}, "above_valence_edge_in_r2scan_ev": {"mean": 1.56, "standard_deviation": 0.75, "sites": 6}, "notes_on_hse06": ["At 2 of the 6 sites a carrier lies mainly on the film's atoms beyond the defect's first neighbours at charge 0, in a trap that the film has anyway or that the defect made."]}, {"charges": "+1/−1", "above_valence_edge_in_hse06_ev": {"mean": 3.8, "standard_deviation": 0.41, "sites": 6}, "below_conduction_edge_in_hse06_ev": {"mean": 1.37, "standard_deviation": 0.29, "sites": 6}, "above_valence_edge_by_site_in_hse06_ev": [4.03, 4.4, 3.7, 3.74, 3.79, 3.15], "above_valence_edge_in_r2scan_ev": {"mean": 2.88, "standard_deviation": 0.42, "sites": 6}}], "vertical_levels": [{"from_charge": "0", "to_charge": "+1", "above_valence_edge_in_hse06_ev": {"mean": 2.26, "standard_deviation": 1.96, "sites": 3}, "below_conduction_edge_in_hse06_ev": {"mean": 2.95, "standard_deviation": 2.07, "sites": 3}, "above_valence_edge_by_site_in_hse06_ev": [0.01, null, 3.61, null, 3.16, null], "notes_on_hse06": ["At 3 of the 6 sites there is no value, as a carrier lay away from the defect, the orbital nearest the gap wasn't the defect's, the changed state wasn't found on it, or a calculation failed. The mean leaves such sites out."]}, {"from_charge": "0", "to_charge": "−1", "above_valence_edge_in_hse06_ev": {"mean": 5.06, "sites": 1}, "below_conduction_edge_in_hse06_ev": {"mean": 0.28, "sites": 1}, "above_valence_edge_by_site_in_hse06_ev": [5.06, null, null, null, null, null], "notes_on_hse06": ["At 5 of the 6 sites there is no value, as a carrier lay away from the defect, the orbital nearest the gap wasn't the defect's, the changed state wasn't found on it, or a calculation failed. The mean leaves such sites out."]}, {"from_charge": "−1", "to_charge": "0", "above_valence_edge_in_hse06_ev": {"mean": 0.53, "standard_deviation": 0.45, "sites": 2}, "below_conduction_edge_in_hse06_ev": {"mean": 4.81, "standard_deviation": 0.45, "sites": 2}, "above_valence_edge_by_site_in_hse06_ev": [0.21, 0.85, null, null, null, null], "notes_on_hse06": ["At 4 of the 6 sites there is no value, as a carrier lay away from the defect, the orbital nearest the gap wasn't the defect's, the changed state wasn't found on it, or a calculation failed. The mean leaves such sites out."]}], "u_by_charge_in_hse06_ev": {"0": {"mean": -3.08, "standard_deviation": 0.36, "sites": 4}}, "states_in_hse06": [{"charge": "+1", "sites_by_where_its_carriers_lie": {"on or beside the defect": 6}, "sites_where_it_is_the_lowest_of_the_charges_tried_somewhere_in_the_gap": 6, "sites_by_unpaired_electrons": {"0": 6}, "bonds_of_the_added_H": {"O": {"mean_number": 1.0, "mean_length_angstrom": 0.98}}, "formation_energy_in_hse06_ev": {"mean": -3.25, "standard_deviation": 0.2, "sites": 6}, "formation_energy_in_r2scan_ev": {"mean": -2.33, "standard_deviation": 0.2, "sites": 6}}, {"charge": "0", "sites_by_where_its_carriers_lie": {"on or beside the defect": 4, "some trapped elsewhere in the film": 2}, "sites_where_it_is_the_lowest_of_the_charges_tried_somewhere_in_the_gap": 0, "sites_by_unpaired_electrons": {"1": 6}, "sites_by_element_with_most_spin": {"H": 2, "Al": 2, "Mg": 2}, "the_guests_spin_and_bonds_are_of": "the 4 of these sites with no carrier elsewhere", "spin_on_the_added_H_where_the_state_has_unpaired_electrons": {"mean": 0.32, "standard_deviation": 0.25, "sites": 4}, "bonds_of_the_added_H": {"O": {"mean_number": 0.8, "mean_length_angstrom": 0.98}, "Mg": {"mean_number": 0.2, "mean_length_angstrom": 2.08}}, "formation_energy_in_hse06_ev": {"mean": 1.88, "standard_deviation": 0.35, "sites": 6}, "formation_energy_in_r2scan_ev": {"mean": 1.87, "standard_deviation": 0.3, "sites": 6}}, {"charge": "−1", "sites_where_it_is_the_lowest_of_the_charges_tried_somewhere_in_the_gap": 6, "sites_by_unpaired_electrons": {"0": 6}, "bonds_of_the_added_H": {"Al": {"mean_number": 1.0, "mean_length_angstrom": 1.68}, "Mg": {"mean_number": 0.8, "mean_length_angstrom": 1.99}}, "formation_energy_in_hse06_ev": {"mean": 4.36, "standard_deviation": 0.78, "sites": 6}, "formation_energy_in_r2scan_ev": {"mean": 3.44, "standard_deviation": 0.81, "sites": 6}}], "film": {"cells": 6, "atoms_in_a_cell": {"Al": 30, "Mg": 15, "O": 60}, "atoms_of_all_its_cells_by_number_of_bonds_in_r2scan": {"Al": {"4": 115, "5": 57, "6": 8}, "Mg": {"4": 20, "5": 57, "6": 13}, "O": {"2": 4, "3": 202, "4": 148, "5": 6}}, "density_in_r2scan_rvv10_g_per_cm3": 3.08, "static_dielectric_constant_in_r2scan": 8.49, "electronic_dielectric_constant_in_r2scan": 2.8, "gap_in_hse06_ev": 5.17, "gap_in_r2scan_ev": 4.1, "cells_found_to_trap_one_hole_stably_with_nothing_added_in_hse06": "6 of 6", "level_of_that_hole_above_valence_edge_in_hse06_ev": {"mean": 0.69, "standard_deviation": 0.19, "sites": 6}, "cells_found_to_trap_one_electron_stably_with_nothing_added_in_hse06": "1 of 6"}, "run_times": ["a batch of r²SCAN relaxations in our DFT code, 121 runs (105 to 106 atoms): 10 to 695 s each on 16 vCPUs (AMD EPYC, Intel Xeon).", "a batch of r²SCAN single points in our DFT code, 6 runs (105 atoms): 8 to 11 s each on 16 vCPUs (AMD EPYC).", "a batch of HSE06 relaxations in our DFT code, 31 runs (2 to 106 atoms): 13 to 679 s each on 16 vCPUs (AMD EPYC).", "a batch of HSE06 single points in our DFT code, 11 runs (105 to 106 atoms): 19 to 259 s each on 16 vCPUs (AMD EPYC)."]}